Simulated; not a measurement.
{"formula": "Pd6Ag3Ga", "space_group": "P2_1/m", "property": "relaxed structure and formation energy", "method": {"name": "r²SCAN", "program": "dft", "known_error": "On alloys and other crystals with few anions or none in our tests, it missed measured formation enthalpies by 0.05 eV per atom and volumes by 1.5% on average. Its competing phases and elements may have used any of our builds. Put on one zero, their energies agreed within 0.13 meV per atom in nine of ten, but about one magnetic run in fifty ended in another state."}, "notes": ["A learned potential took the relaxation's first steps, and DFT finished it. No distortion of lower symmetry was looked for, except any that an order of spins or orbitals brings, so the crystal may be unstable against one.", "The hull is built from a list of measured and predicted phases of these elements, in the same method. Most of those were relaxed by a learned potential and then loosely by DFT, which in a few left the potential's cell as it was.", "In our tests the cohesive energies of 22 transition metals missed by 0.4 eV per atom on average, and a compound carries its elements' errors in proportion.", "The states at the Fermi level are averaged over about 0.1 eV.", "A label such as Pd1 counts that element's sites, in the structure's order.", "The formation energy is relative to fcc Pd (ferromagnetic in r²SCAN, unlike the real metal; the moments lower that metal by about 10 meV per Pd atom), fcc Ag and α-Ga.", "Our list of phases has no other structure of this formula, so none was compared."], "values": {"formation_energy_eV_per_atom": -0.232, "energy_above_hull_meV_per_atom": 16, "cohesive_energy_eV_per_atom": 3.84, "band_gap_eV": 0.0, "states_at_fermi_level_per_eV_per_atom": 0.44, "unenhanced_sommerfeld_coefficient_mJ_per_K2_per_mol_of_atoms": 1.04, "density_g_per_cm3": 11.03, "volume_Å3_per_atom": 15.53, "magnetic_order": "none", "dimensions_of_bonding": 3, "is_polar": false, "nearest_neighbours_Å": {"Pd–Ga": 2.51, "Pd–Pd": 2.7, "Pd–Ag": 2.74}, "neighbours": {"Pd1": "1 Ga at 2.51 Å, 7 Pd at 2.72 to 2.96 Å and 4 Ag (2 at 2.76, 1 at 2.77 and 1 at 2.78 Å) [cuboctahedron]", "Pd2": "8 Pd at 2.70 to 2.74 Å, 2 Ga at 2.80 Å and 2 Ag at 2.87 Å [cuboctahedron]", "Pd3": "3 Ga (2 at 2.58 and 1 at 2.80 Å), 6 Pd at 2.71 to 3.10 Å and 4 Ag (1 at 2.81, 2 at 2.91 and 1 at 3.01 Å)", "Pd4": "5 Pd (1 at 2.70, 2 at 2.87 and 2 at 2.90 Å) and 7 Ag at 2.74 to 2.84 Å [cuboctahedron]", "Pd5": "1 Ga at 2.54 Å, 6 Pd (2 at 2.74, 2 at 2.90 and 2 at 2.95 Å) and 5 Ag (1 at 2.75, 1 at 2.81 and 3 at 2.82 Å) [cuboctahedron]", "Pd6": "3 Ga (2 at 2.59 and 1 at 2.65 Å), 6 Pd at 2.74 to 3.10 Å and 4 Ag (1 at 2.91, 2 at 2.93 and 1 at 2.95 Å)", "Ag1": "8 Pd at 2.77 to 2.93 Å and 4 Ag (2 at 2.87 and 2 at 2.88 Å) [cuboctahedron]", "Ag2": "8 Pd at 2.75 to 3.01 Å and 4 Ag (2 at 2.87 and 2 at 2.88 Å) [cuboctahedron]", "Ag3": "10 Pd at 2.74 to 2.95 Å and 2 Ag at 2.88 Å [cuboctahedron]", "Ga": "10 Pd at 2.51 to 2.80 Å"}, "shortest_distances_of_other_pairs_Å": {"Ga–Ga": 3.29, "Ag–Ga": 3.63}, "lowest_mixture_of_other_formulas": [{"formula": "PdAg", "space_group": "R-3m", "share_of_atoms": 0.6, "formation_energy_eV_per_atom": -0.076, "structure_is_from": "the Materials Project"}, {"formula": "Pd13Ga5", "space_group": "C2/m", "share_of_atoms": 0.3, "formation_energy_eV_per_atom": -0.558, "structure_is_from": "the Materials Project"}, {"formula": "Pd5Ga", "space_group": "Pnma", "share_of_atoms": 0.1, "formation_energy_eV_per_atom": -0.351, "structure_is_by_analogy": true}], "energy_above_that_mixture_meV_per_atom": 16}, "structure": {"cell": {"a": 8.487, "b": 4.094, "c": 8.974, "beta": 94.86}, "sites": [["Pd", "2e", 0.0441, 0.25, 0.3919], ["Pd", "2e", 0.1559, 0.25, 0.6877], ["Pd", "2e", 0.2191, 0.25, 0.989], ["Pd", "2e", 0.4514, 0.25, 0.598], ["Pd", "2e", 0.6534, 0.25, 0.2039], ["Pd", "2e", 0.8812, 0.25, 0.8282], ["Ag", "2e", 0.3426, 0.25, 0.2895], ["Ag", "2e", 0.5547, 0.25, 0.9039], ["Ag", "2e", 0.7532, 0.25, 0.5121], ["Ga", "2e", 0.9338, 0.25, 0.1236]], "relaxed_in": "r²SCAN", "before_relaxation": {"source": "a calculated one from the Alexandria database", "space_group": "P2_1/m", "cell": {"a": 8.648, "b": 4.099, "c": 9.049, "beta": 94.05}, "sites": [["Pd", "2e", 0.0433, 0.25, 0.3923], ["Pd", "2e", 0.1561, 0.25, 0.6873], ["Pd", "2e", 0.2209, 0.25, 0.9879], ["Pd", "2e", 0.4514, 0.25, 0.5977], ["Pd", "2e", 0.653, 0.25, 0.2052], ["Pd", "2e", 0.8809, 0.25, 0.8277], ["Ag", "2e", 0.3416, 0.25, 0.2887], ["Ag", "2e", 0.5553, 0.25, 0.9043], ["Ag", "2e", 0.7532, 0.25, 0.5127], ["Ga", "2e", 0.9341, 0.25, 0.1234]]}}, "notes_on_the_results": {"notes": ["No lower state came from starting with parallel or opposed spins."]}, "run_times": {"relaxation_and_ground_state": ["The learned potential PET-MAD, first guess at the structure, which DFT may not use (20 atoms): 9 s on 4 vCPUs (AMD EPYC).", "r²SCAN single point (20 atoms, 36 k-points, spin-polarised): 42 s on 4 vCPUs (Intel Xeon).", "r²SCAN single point, 11 runs (20 atoms): from 11 s to 47 s (both of those: 108 k-points, spin-polarised, light settings) on 16 vCPUs, summing to 5.2 min.", "r²SCAN relaxation, 2 runs (20 atoms): 29 s (140 k-points, 5 steps) and 75 s (300 k-points, 4 steps) on 16 vCPUs (Intel Xeon).", "r²SCAN single point with band energies (20 atoms, 150 k-points, bands at 222 k-points): 73 s on 16 vCPUs (Intel Xeon).", "Together these used 2.2 vCPU-hours."]}}